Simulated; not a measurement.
{"formula": "CaYPdGa", "space_group": "Amm2", "property": "plasma frequency and Fermi velocity", "method": {"name": "r²SCAN", "program": "The DFT code and BoltzTraP2 26.3.1", "known_error": "In our tests on 28 metals, its plasma frequencies missed the measured ones by 13% in the median and were mostly too high, most of all in the magnets Fe and FeSn, at 1.7 and 2.6 times the measured."}, "notes": ["BoltzTraP2 interpolated the bands from 914 irreducible k-points. The sums over the Fermi surface are at 300 K, without spin–orbit coupling. The plasma frequency is Drude's, unscreened. All electrons are taken to have one mean free path λ, which isn't calculated. Correlations that make electrons heavier are left out."], "structure": {"cell": {"a": 4.416, "b": 3.872, "c": 11.087}, "sites": [["Ca", "2a", 0, 0, 0], ["Y", "2b", 0.5, 0, 0.2866], ["Pd", "2a", 0, 0, 0.7164], ["Ga", "2b", 0.5, 0, 0.5758]], "relaxed_in": "r²SCAN", "starting_structure": "a calculated one from the Alexandria database"}, "values": {"plasma_frequency_eV": 3.56, "rms_fermi_velocity_1e5_m_per_s": 3.47, "resistivity_times_mean_free_path_1e-16_ohm_m2": 14.8, "lowest_plasma_frequency_eV": 3.17, "highest_plasma_frequency_eV": 3.8, "resistivity_times_mean_free_path_along_best_axis_1e-16_ohm_m2": 13.0, "resistivity_times_mean_free_path_along_worst_axis_1e-16_ohm_m2": 18.1}, "ground_state": {"method": "r²SCAN", "program": "dft", "energy_above_hull_meV_per_atom": 89, "magnetic_order": "none"}, "notes_on_the_results": {"notes": ["The plasma frequency is 3.80 eV along b, 3.67 along a and 3.17 along c, with a root mean square of 3.56. On their own k-mesh, these sums have 0.95 states per eV and atom at the Fermi level.", "The resistivity times λ is 13.0 × 10⁻¹⁶ Ω m² along a, 14.3 along b and 18.1 along c, with a harmonic mean of 14.8."]}, "run_times": {"this_property": ["r²SCAN single point with band energies, 4 runs (4 atoms, 480 k-points): from 16 s (bands at 136 k-points) to 30 s (bands at 320 k-points) on 4 vCPUs (AMD EPYC), summing to 91 s.", "r²SCAN single point with band energies (4 atoms, 480 k-points, bands at 914 k-points): 13 s on 16 vCPUs (AMD EPYC).", "BoltzTraP2, band interpolation and Boltzmann transport, 3 runs (4 atoms, 4 bands): from 4 s (136 irreducible k-points) to 7 s (914 irreducible k-points) on 4 vCPUs (Intel Xeon), summing to 15 s.", "Together these used 11 vCPU-minutes."]}}